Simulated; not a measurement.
{"fragment": "cyclo[CH2CH2CH2CH2CH]", "formula": "C5H9", "face": "C49-TiSi₂(021)", "about": "Part of a network of reactions for the thermal atomic layer deposition of TiSi2 on itself. The slab was cut from the crystal at rev-vdW-DF2's lattice (a = 3.537, b = 13.585, c = 3.572 Å), and is 8.6 Å thick, with its lowest 56% of atoms held and Si outermost. In rev-vdW-DF2 it had the lowest surface energy, by only 0.1%, of 34 endings of 9 low-index faces that aren't polar, each in its smallest cell, at chemical potentials midway between those of the film's equilibria with its two neighbouring solids. In rev-vdW-DF2's tests of this slab with Cl, CO and an adatom, a finer k-mesh than the energies' moved an energy of adsorption by up to 0.010 eV (0.7%), a wider cell (where the site was the same) by 0.01 eV (0.8%), and more held layers by 0.04 eV (3.3%), where the percentages are of those energies' mean size. By rev-vdW-DF2's static energies this ending would take up more Si even at the film's Si-poor limit, so a lone fragment here binds to a face that would probably be partly covered. The solid TiSi2 of a cycle's reactions is the usual form, against which this one's static energy is -0.015 eV an atom in rev-vdW-DF2. The film is taken to be this form of the crystal, though it may grow in another, or be amorphous.", "method": "Plane-wave PAW DFT. rev-vdW-DF2 made the structures and vibrations, from starts that learned potentials proposed, and r²SCAN+rVV10, optB88-vdW and RPBE are single points on those structures. optB88-vdW is close kin to rev-vdW-DF2, so their agreement shows little, and RPBE has no dispersion, so it binds large fragments too weakly. A star marks what is adsorbed. Each fragment is alone in its cell on a clean face, where a film that grows is crowded and rough. Energies are electronic, with no zero-point energy unless they say so. The slab is Ti30Si60, with its lowest 50 atoms held, in a cell of 1.36 nm² by 25 Å, with a dipole correction. Its k-mesh is 2×2 shifted for structures and 3×3 for energies, which are extrapolated from a Gaussian smearing of 0.2 eV. Each energy had a search for lower electronic states. rev-vdW-DF2's also tested for a magnet, and the other methods have spin only where it found one. Free molecules and solids were relaxed in rev-vdW-DF2 too, in cells and meshes of their own, and each method has one cutoff for them and the slab. Atoms count as bonded within 1.22 times the sum of their covalent radii plus 0.1 Å, and hollows of different stacking aren't told apart. Wavenumbers are with the slab held still, so by the reduced mass the stretch of a bond to one of its atoms is too low, by up to about half where that atom is much the lighter.", "search": "The learned potential PET-MAD relaxed 112 starts, which were made by docking it at random sites. It then tried 96 changes to the lowest. Another learned potential relaxed 144 more starts. DFT relaxed 4 of the proposed structures.", "known_errors": ["Against 9 binding energies of H, O and small molecules on Ru, Rh and Ir, derived from measurements, the mean absolute error was 0.33 eV (29% of the mean size) in rev-vdW-DF2, 0.49 (43%) in r²SCAN+rVV10, 0.33 (29%) in optB88-vdW and 0.29 (25%) in RPBE. In rev-vdW-DF2, all of them were too strong. RPBE's error is mostly that of NH₃ and two alkanes, which it binds too weakly or not at all. In rev-vdW-DF2, 7 differences between them of over 0.2 eV (0.61 on average) were 25% off, and 100% had the right sign. So rev-vdW-DF2 missed our pass mark (0.2 eV and 25%, with differences under 50% off and 85% right in sign). Trends between faces are barely tested. No measured case had a halogen, a precursor or a large ligand, or was on Mo or a compound.", "A random 75 early fragments were searched again, about three times as hard and from another seed. In rev-vdW-DF2 that found a state over 0.1 eV lower (3% of a mean formation energy) in 6 of them, by at most 0.8 eV. The larger ones among them had had about 50 to 65 starts on PET-MAD, where later ones have 112."], "first_starts_that_became_something_else_on_PET-MAD": {"cyclo[CH2CH2CH2CHCH]* + H*": 4}, "formation_energy_eV": {"reaction": "5 CH4(g) → cyclo[CH2CH2CH2CH2CH]* + 5.5 H2(g)", "rev-vdW-DF2": 2.99, "r²SCAN+rVV10": 3.4, "optB88-vdW": 2.98, "RPBE": 4.56, "range": "1.58 eV, 45% of their mean size (0.42 eV without RPBE)", "signs": "agree"}, "in_rev-vdW-DF2": {"bonded": "C to 1 Si; H to 1 Ti", "bonds_to_the_slab_Å": {"C1–Si(s)": [1.93], "H2–Ti(s)": [2.1]}, "own_bonds_Å": {"C1–H2": 1.14, "C1–C3": 1.54, "C3–C6": 1.54, "C6–C9": 1.55, "C1–C12": 1.54, "C9–C12": 1.54}, "bader_charge_e": -0.66, "bader_charges_e": {"C1": -0.66, "C3": 0.03, "C6": 0.04, "C9": 0.04, "C12": 0.03}, "work_function_eV": {"clean": 4.95, "with_it": 4.52}, "d_band_centre_of_the_bonded_atoms_when_clean_eV": 1.01, "largest_move_of_a_slab_atom_Å": 0.16, "poses_and_their_eV_above_it_on_the_structures_mesh": [["C to 1 Si; H to 1 Ti", 0.0], ["C to 1 Si; H to 1 Ti", 0.04]], "structure_Å": "C1 0.00 0.00 1.24; H2 0.73 0.85 1.02; C3 0.79 -0.92 2.19; H4 0.18 -1.82 2.40; H5 1.74 -1.27 1.77; C6 0.97 -0.07 3.46; H7 1.03 -0.69 4.36; H8 1.91 0.49 3.39; C9 -0.24 0.90 3.49; H10 -0.87 0.76 4.38; H11 0.10 1.95 3.51; C12 -1.03 0.64 2.19; H13 -1.49 1.54 1.78; H14 -1.85 -0.09 2.37; Si(s) -0.70 -0.81 -0.36; Ti(s) 1.06 1.22 -1.03"}, "run_times": ["a search for a fragment's poses with the learned potential PET-MAD (104 atoms): 772 s on 16 vCPUs (AMD EPYC).", "relaxations with a learned potential, and not DFT (104 atoms): 30 s on one shared H100.", "rev-vdW-DF2 relaxation of a slab, 5 runs (90 to 104 atoms): 52 to 497 s each on 16 vCPUs (AMD EPYC, Intel Xeon).", "rev-vdW-DF2 single point on a slab, with a search for lower electronic states, 3 runs (90 to 104 atoms): 31 to 283 s each on 16 vCPUs (AMD EPYC, Intel Xeon).", "r²SCAN+rVV10 single point on a slab, with a search for lower electronic states, 2 runs (90 to 104 atoms): 119 to 148 s each on 16 vCPUs (AMD EPYC).", "optB88-vdW single point on a slab, with a search for lower electronic states, 2 runs (90 to 104 atoms): 33 to 50 s each on 16 vCPUs (AMD EPYC).", "RPBE single point on a slab, with a search for lower electronic states, 2 runs (90 to 104 atoms): 39 to 44 s each on 16 vCPUs (AMD EPYC).", "rev-vdW-DF2 force constants of an adsorbate by finite differences in the DFT code, 3 runs (104 atoms): 340 to 547 s each on 16 vCPUs (AMD EPYC)."]}